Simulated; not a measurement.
{"formula": "Li4P2O8·4H2O", "space_group": "P2_1/c", "property": "dielectric response", "method": {"name": "r²SCAN perturbation theory, at 0 K", "program": "dft", "known_error": "In our tests against measurements, in r²SCAN, electronic permittivities of main-group and closed-shell compounds were typically 4% too high (65 crystals), but no tested crystal was molecular or hydrogen-bonded."}, "notes": ["Harmonic stretches of bonds to H lie several per cent above the real ones.", "The indices and the reflectance, at normal incidence, hold well below the gap and above the vibrations, and the polarisability is by Clausius and Mossotti's relation. A single permittivity is a mean over directions, and the single index and the reflectance follow from the mean electronic permittivity. The principal indices are listed lowest first, and the birefringence is their spread.", "Tensors have x along a and y in the plane of a and b, and a Born tensor is that of the atom at its site's listed position, with a row for each direction of the field. An element's sites are numbered in the structure's order.", "The listed frequencies are harmonic, at Γ and transverse, with each degenerate set given once, and a negative one is imaginary. Stability away from Γ wasn't calculated.", "The remaining notes are on the crystal's structure and ground state.", "The gap in r²SCAN is typically 20 to 30% too narrow, by our tests."], "caution": "Some of these results are doubtful; see the notes after them.", "structure": {"cell": {"a": 7.896, "b": 4.956, "c": 13.375, "beta": 112}, "sites": [["Li", "4e", 0.0069, 0.0561, 0.3222], ["Li", "4e", 0.3821, 0.5722, 0.2481], ["H", "4e", 0.2189, 0.0452, 0.5167], ["H", "4e", 0.2902, 0.4026, 0.4081], ["H", "4e", 0.2928, 0.6211, 0.9419], ["H", "4e", 0.483, 0.4889, 0.4187], ["P", "4e", 0.1831, 0.0499, 0.1503], ["O", "4e", 0.0664, 0.5719, 0.7056], ["O", "4e", 0.0958, 0.5482, 0.523], ["O", "4e", 0.1871, 0.1434, 0.6514], ["O", "4e", 0.2388, 0.0514, 0.4491], ["O", "4e", 0.3581, 0.5535, 0.3944], ["O", "4e", 0.3718, 0.5767, 0.6831]], "relaxed_in": "r²SCAN", "starting_structure": "a calculated one from the Materials Project"}, "values": {"static_permittivity": null, "electronic_permittivity": 2.28, "ionic_permittivity": null, "refractive_index": 1.51, "principal_refractive_indices": [1.492, 1.496, 1.542], "birefringence": 0.05, "reflectance_below_the_gap": 0.041, "electronic_polarisability_Å3_per_formula_unit": 17.3, "static_permittivity_tensor": null, "electronic_permittivity_tensor": [[2.3, 0, 0.07], [0, 2.23, 0], [0.07, 0, 2.31]], "born_charges_e": [{"site": "Li1", "mean": 1.02, "tensor": [[0.98, -0.07, -0.08], [0.07, 1.07, -0.04], [-0.13, 0.07, 1.01]]}, {"site": "Li2", "mean": 1.06, "tensor": [[1.07, -0.11, 0.17], [0.06, 1.05, 0], [0.19, -0.12, 1.06]]}, {"site": "H1", "mean": 0.51, "tensor": [[0.47, -0.05, -0.23], [-0.09, 0.41, 0.21], [-0.2, 0.14, 0.66]]}, {"site": "H2", "mean": 0.55, "tensor": [[0.56, 0.22, -0.06], [0.22, 0.68, -0.09], [-0.06, -0.06, 0.42]]}, {"site": "H3", "mean": 0.55, "tensor": [[0.5, 0.22, -0.07], [0.24, 0.76, -0.15], [-0.05, -0.15, 0.37]]}, {"site": "H4", "mean": 0.47, "tensor": [[0.69, -0.01, -0.11], [0, 0.23, 0.01], [-0.05, 0.04, 0.49]]}, {"site": "P", "mean": 3.12, "tensor": [[3.0, 0.19, 0.37], [0.02, 3.18, -0.05], [-0.21, 0.11, 3.16]]}, {"site": "O1", "mean": -1.45, "tensor": [[-1.59, 0.3, 0.31], [0.29, -1.36, -0.13], [0.57, -0.18, -1.39]]}, {"site": "O2", "mean": -0.79, "tensor": [[-0.47, 0.08, -0.17], [0.02, -0.6, 0.18], [0.04, 0.28, -1.31]]}, {"site": "O3", "mean": -1.49, "tensor": [[-1.14, 0.13, 0.01], [0.05, -2.11, 0.03], [0.09, 0.11, -1.24]]}, {"site": "O4", "mean": -1.0, "tensor": [[-0.94, 0.02, 0.12], [0.08, -1.09, -0.13], [0.09, -0.13, -0.95]]}, {"site": "O5", "mean": -1.0, "tensor": [[-1.08, 0, 0.12], [-0.06, -0.92, -0.05], [0.11, -0.06, -0.98]]}, {"site": "O6", "mean": -1.55, "tensor": [[-2.04, -0.26, -0.37], [-0.26, -1.29, -0.15], [-0.39, -0.16, -1.32]]}], "infrared_active_frequencies_cm-1": [-50, -24, 97, 100, 107, 114, 116, 127, 128, 146, 154, 163, 180, 181, 184, 201, 208, 218, 250, 255, 260, 309, 316, 336, 340, 353, 364, 379, 385, 386, 391, 419, 425, 446, 450, 469, 482, 485, 489, 517, 527, 544, 552, 555, 557, 584, 599, 600, 614, 679, 680, 731, 736, 772, 804, 835, 847, 983, 1001, 1116, 1117, 1150, 1192, 1628, 1632, 1655, 1657, 3482, 3483, 3569, 3570, 3581, 3592, 3698, 3699], "permittivity_that_each_adds": null, "other_optical_frequencies_cm-1": [57, 64, 97, 98, 115, 134, 139, 146, 147, 156, 181, 187, 200, 200, 210, 227, 230, 242, 243, 248, 265, 266, 309, 316, 334, 334, 363, 365, 382, 393, 398, 422, 439, 455, 460, 470, 475, 481, 485, 507, 541, 551, 559, 580, 583, 585, 601, 615, 693, 709, 728, 744, 804, 807, 810, 811, 845, 848, 884, 885, 1020, 1026, 1119, 1123, 1157, 1191, 1624, 1625, 1637, 1639, 3481, 3482, 3565, 3566, 3590, 3595, 3683, 3684], "highest_polar_longitudinal_frequency_cm-1": 3710}, "ground_state": {"method": "r²SCAN", "program": "dft", "energy_above_hull_meV_per_atom": 62, "magnetic_order": "none"}, "notes_on_the_results": {"notes": ["The static permittivity is too unsure to count as a result. A polar vibration, at 50i cm⁻¹, is too near zero to tell whether the crystal would distort, since for such a vibration a real frequency under 60 cm⁻¹ can't be told from an imaginary one. From the electrons and the real vibrations alone, the static permittivity would be 4.04 along b, and from 4.70 to 6.53 in the plane of a and c, with a mean of 5.09. That leaves out a polar vibration that came out imaginary or at zero, so a real crystal's value may be far higher for a field along that vibration's dipole.", "The lowest optical vibration's kinetic energy is 59% O and 34% H, and the highest one's 94% H.", "By site, the lowest vibration's kinetic energy is 44% O5, 23% H4 and 11% H2.", "The structure's symmetry forbids piezoelectricity."]}, "run_times": {"this_property": ["r²SCAN DFPT Γ-point phonons, permittivity and Born charges with their ground state (52 atoms, 18 k-points, further k-points of its own for the field's response): 2.0 min on 16 vCPUs (Intel Xeon)."]}}